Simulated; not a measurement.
{"formula": "Ge", "space_group": "Fd-3m", "property": "an insulator's quasiparticle gap, with spin–orbit coupling", "method": {"name": "G₀W₀ with spin–orbit coupling, starting from the crystal as relaxed in r²SCAN", "program": "dft", "run_in": "G₀W₀ with spin–orbit coupling", "as_run": ["G₀W₀ from r²SCAN, by the DFT code, on the structure that r²SCAN relaxed in the DFT code, with the screening's full dependence on frequency and without phonons. Each band edge is then moved as spin–orbit coupling moves it in r²SCAN."], "by_quantity": ["band gap, least direct gap: G₀W₀ from r²SCAN, plus r²SCAN's shift by spin–orbit coupling"], "in_general": "One step of many-body perturbation theory corrects the band edges, usually r²SCAN's. With elements beyond Ni, each then moves as spin–orbit coupling moves it in r²SCAN. Excitons and phonons are left out. On 23 heavy-atom crystals it missed measured gaps by 0.2 eV on average and 0.9 at worst, mostly too wide. Beyond those, CsF's was 0.8 too narrow. Copper's filled d levels make gaps about 1 eV too narrow, probably partly because our basis is incomplete. The DFT code calculates the quasiparticle levels, and r²SCAN's with and without the coupling. Our own scripts extrapolate the first in plane waves and k-points, interpolate them onto the crystal's denser bands, and add the coupling's effect.", "caveats": ["No parameter was fitted to measurement, but r²SCAN is G₀W₀'s usual start here because it came nearest to measured gaps in tests, which may have included this crystal."]}, "notes": ["G₀W₀ from r²SCAN, by the DFT code, on the structure that r²SCAN relaxed in the DFT code, with the screening's full dependence on frequency and without phonons. Each band edge is then moved as spin–orbit coupling moves it in r²SCAN."], "values": {"band_gap_by_G₀W₀_plus_r²SCAN's_shift_by_spin–orbit_coupling_in_eV": 0.68, "least_direct_gap_by_G₀W₀_plus_r²SCAN's_shift_by_spin–orbit_coupling_in_eV": 0.68, "excess_of_the_least_direct_gap_over_the_band_gap_by_G₀W₀_plus_r²SCAN's_shift_by_spin–orbit_coupling_in_eV": 0}, "structure": {"origin_choice": 2, "cell": {"a": 5.673}, "sites": [["Ge", "8a", 0.125, 0.125, 0.125]], "relaxed_in": "r²SCAN", "starting_structure": "a measured one from the Crystallography Open Database"}, "notes_on_the_results": {"notes": ["Band gap in G₀W₀, with spin–orbit coupling: 0.68 eV, direct, at Γ. Other k-points, in another valley or along a flat band, lie so near an edge in energy that whether the gap is direct is too close to tell. Taken at face value, the conduction band is 0.03 eV higher at L than at Γ. Without the coupling the band gap is 0.77 eV. The steps and the error that follow are of that gap.", "In r²SCAN, G₀W₀'s two edge states lie 0.37 eV apart. With bare exact exchange in place of r²SCAN's exchange and correlation they would lie 4.9 eV apart, so screening takes back 4.1 eV. The quasiparticles' weights Z are 0.76 at the top and 0.76 at the bottom.", "Convergence: 512 k-points, with the screening and the empty bands cut off at 100 eV, give an unconverged 0.92 eV. Extrapolating the mesh, from 128 and 512 points, changes that by +0.02 eV. Extrapolating the basis, by runs with harder PAW files and cutoffs of up to 600 eV on a coarser mesh, changes it by −0.18 eV. The numerical error is about ±0.06 eV, mostly from the basis."], "on_the_method": {"caveats": ["The numerical error is about ±0.06 eV, mostly from the basis."], "uncertainty_of_the_calculation": {"band gap": "0.06 eV"}}}, "run_times": {"this_calculation": ["G₀W₀@r²SCAN quasiparticle energies with their ground state, 6 runs (2 atoms): from 4 s (2×2×2 k-mesh, 118 bands, 100 eV screening cutoff) to 4.6 min (2×2×2 k-mesh, 1,537 bands, 600 eV screening cutoff) on 4 vCPUs (Intel Xeon), summing to 8.7 min.", "r²SCAN single point with band energies (2 atoms, 8×8×8 k-mesh, bands at 25 k-points): 1 s on 4 vCPUs (Intel Xeon).", "r²SCAN+SOC single point with band energies (2 atoms, 7×7×7 k-mesh, with a search for the band edges over many further k-points): 6 s on 4 vCPUs (Intel Xeon).", "Together these used 35 vCPU-minutes."]}}